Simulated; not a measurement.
{"formula": "K2CuMnSe4", "space_group": "Fddd", "property": "band gap", "method": {"name": "HSE06, without phonons or spin–orbit coupling", "program": "dft", "known_error": "In our tests on 44 magnetic insulators of 3d metals, HSE06 missed the measured gap, mostly an edge of absorption, by 0.7 eV on average, and was usually too wide."}, "notes": ["The least direct gap is taken within one spin.", "HSE06 can hold up moments and open a false gap in a compound that is really a metal, as many with one d electron or a mixed valence are.", "Coordinates of k are in the reciprocal axes of the conventional cell.", "The remaining notes are on the crystal's structure and ground state.", "r²SCAN+rVV10 can give a metal moments that are too large, or that the real one lacks, and can choose the wrong order."], "caution": "The crystal's structure or ground state is in some doubt; see the notes after the results.", "structure": {"origin_choice": 2, "cell": {"a": 5.722, "b": 12.934, "c": 22.575}, "sites": [["K", "16g", 0.125, 0.125, 0.4425], ["Cu", "8a", 0.125, 0.125, 0.125], ["Mn", "8b", 0.125, 0.125, 0.625], ["Se", "32h", 0.1088, 0.2743, 0.9331]], "relaxed_in": "r²SCAN+rVV10", "starting_structure": "a calculated one from the Alexandria database"}, "values": {"band_gap_eV": 0.16, "gap_type": "indirect", "valence_top_at": "zone-boundary point k = (0.5, 0.5, 0.5)", "conduction_bottom_at": "Γ", "least_direct_gap_eV": 0.31, "least_direct_gap_at": "zone-boundary point k = (0.5, 0.5, 0.5)"}, "ground_state": {"method": "r²SCAN+rVV10", "program": "dft", "energy_above_hull_meV_per_atom": 62, "band_gap_eV": 0.0, "magnetic_order": "ferromagnetic", "kind_of_order_is_decided_in_this_method": false}, "notes_on_the_results": {"notes": ["Both edges belong to the majority spin.", "The remaining notes are on the crystal's structure and ground state.", "The magnetic order is undecided, since the lowest states are too close to rank with confidence.", "The ground state's bands, in r²SCAN+rVV10, touch or overlap only slightly, and that functional can close a real gap."]}, "run_times": {"this_property": ["HSE06 single point with band energies, 3 runs (16 atoms, 75 k-points, spin-polarised): from 2.0 min (bands at 11 k-points) to 2.2 min (bands at 8 k-points) on 32 vCPUs (Intel Xeon), summing to 6.4 min.", "PBEsol+U single point, 2 runs (16 atoms, 9 k-points, spin-polarised): 12 to 14 s each on 4 vCPUs (Intel Xeon).", "PBEsol+U search for the lowest filling of the orbitals (16 atoms, 9 k-points, spin-polarised, light settings): 2.5 min on 4 vCPUs (Intel Xeon).", "Together these used 3.6 vCPU-hours."]}}